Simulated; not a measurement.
{"formula": "Hf3NiRh2Ga3", "space_group": "P-62m", "property": "electric field gradients and quadrupole couplings", "method": {"name": "r²SCAN", "program": "our DFT code", "known_error": "In our tests on 74 crystals, 83 quadrupole couplings of various elements lay typically 10% from the measured ones, and within 25% four times in five, though small ones can be far off."}, "notes": ["The gradients are for atoms at rest. Vzz is the tensor's principal value of largest size. A coupling is the size of eQVzz/h, for the isotope's tabulated quadrupole moment Q (Stone, IAEA, INDC(NDS)-0833, 2021).", "Spin–orbit coupling is left out, which can move the gradients at and beside Hf. In our tests it moved some heavy elements' by next to nothing, and Bi's in Bi₂Se₃ by over half.", "The gradient at Ni is less sure than the known error says. In our repeats of gradients over 0.3 × 10²¹ V/m² that passed our other checks, our DFT code's and VASP's sizes differed by over a quarter at 17 of 48 sites of Ni and 12 of 44 of Ir, against 4% of all others."], "caution": "Some of these results are doubtful; see the notes after them.", "structure": {"cell": {"a": 7.198, "c": 3.226}, "sites": [["Hf", "3f", 0.3904, 0, 0], ["Ni", "1a", 0, 0, 0], ["Rh", "2d", "1/3", "2/3", 0.5], ["Ga", "3g", 0.7381, 0, 0.5]], "relaxed_in": "r²SCAN", "starting_structure": "a calculated one from the Open Quantum Materials Database"}, "values": {"sites": {"Hf": {"Vzz_1e21_V_per_m2": 12.3, "asymmetry": 0.35, "isotope": "177Hf", "quadrupole_coupling_size_MHz": 1000, "highest_NQR_line_MHz": 211}, "Ni": {"Vzz_1e21_V_per_m2": 4.48, "asymmetry": 0.0, "isotope": "61Ni", "quadrupole_coupling_size_MHz": 17.6, "highest_NQR_line_MHz": 8.78}, "Rh": {"Vzz_1e21_V_per_m2": 16.6, "asymmetry": 0.0}, "Ga": {"Vzz_1e21_V_per_m2": 4.64, "asymmetry": 0.81, "Vzz_axis": "along c", "isotope": "69Ga", "quadrupole_coupling_size_MHz": 19.2, "highest_NQR_line_MHz": 10.6}}}, "ground_state": {"method": "r²SCAN", "program": "our DFT code", "energy_above_hull_meV_per_atom": 0, "magnetic_order": "none"}, "notes_on_the_results": {"notes": ["By Löwdin's projections, Ga's p orbital along the axis of Vzz holds 0.77 electrons, and the two across it 0.89 each on average. These counts move charge from anions to cations, so they compare only between sites with like neighbours, and to about 0.03 electron. In our tests an imbalance of under 0.2 electron followed the gradient poorly.", "At Hf, Ni and Rh, a coarser mesh of k-points may change the gradient by up to a quarter, or by 0.04 × 10²¹ V/m² where it is small.", "Where the asymmetry is near 1, Vzz's sign and axis say little."]}, "run_times": {"this_property": ["Our DFT code, r²SCAN single point with electric field gradients (9 atoms, 3,600 k-points): 42 s on 16 vCPUs (AMD EPYC).", "Our DFT code, r²SCAN single point with electric field gradients (9 atoms, 1,620 k-points): 74 s on 4 vCPUs (AMD EPYC).", "Our DFT code, r²SCAN single point (9 atoms, 735 k-points): 44 s on 4 vCPUs (AMD EPYC).", "Together these used 19 vCPU-minutes."]}}